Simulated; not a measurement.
{"series": "Ions by the loss of F from Si(vinyl)Fₙ, in the gas", "what_changes": "the number of F ligands, n", "about": "These values are gathered from the members' own records, and the series may have further members that aren't given here. A pair of members is compared in the methods that have both. The methods disagree on it if two put it in opposite orders, each by more than any stated margin, and it's otherwise too close to tell if one is within that margin. Signs are counted likewise. A percentage is null where the mean size is within the margin. Agreement between methods doesn't show that they're right.", "quantities": [{"quantity": "the threshold at 0 K of dissociative attachment, with the electron on what is lost, in eV", "methods_and_checks": ["A threshold is the least energy that an electron has to bring for the parts at rest, with no barrier or resonance calculated, and a negative one means that the step gives out energy. Single points in PySCF, in a triple-zeta basis with diffuse functions (quadruple zeta for CCSD(T)), on ωB97X-D3(BJ) structures, with a shared spin–orbit shift and, unless the value is vertical, zero-point energy. A member may never have been made. Each ion has the lowest form that any start reached. Other isomers weren't searched for, and may lie lower. Thresholds of attachment aren't checked against measurements."], "members": [{"member": "e⁻ + Si(vinyl)F → Si(vinyl) + F⁻", "ωB97M-V": 3.0, "PBE0-D3(BJ)": 2.83, "r²SCAN-D4": 2.82, "B2GP-PLYP-D3(BJ)": 2.91, "CCSD(T)": 2.95}, {"member": "e⁻ + Si(vinyl)F2 → Si(vinyl)F + F⁻", "ωB97M-V": 1.53, "PBE0-D3(BJ)": 1.83, "r²SCAN-D4": 2.03, "B2GP-PLYP-D3(BJ)": 1.69, "CCSD(T)": 1.68}, {"member": "e⁻ + Si(vinyl)F3 → Si(vinyl)F2 + F⁻", "ωB97M-V": 3.7, "PBE0-D3(BJ)": 3.52, "r²SCAN-D4": 3.55, "B2GP-PLYP-D3(BJ)": 3.6, "CCSD(T)": 3.74}], "agreement": {"margin": 0.05, "all methods": {"on_each_member's_sign": {"agree": 3, "disagree": 0}, "on_each_pair's_order": {"agree": 3, "disagree": 0}}, "PBE0-D3(BJ) against ωB97M-V": {"on_each_member's_sign": {"agree": 3, "disagree": 0}, "on_each_pair's_order": {"agree": 3, "disagree": 0}, "mean_difference": -0.0167, "mean_absolute_difference_as_percent_of_the_mean_size": 7.9, "mean_absolute_difference_in_changes_between_members_as_percent_of_their_mean_size": 22.1}, "r²SCAN-D4 against ωB97M-V": {"on_each_member's_sign": {"agree": 3, "disagree": 0}, "on_each_pair's_order": {"agree": 3, "disagree": 0}, "mean_difference": 0.0567, "mean_absolute_difference_as_percent_of_the_mean_size": 10.1, "mean_absolute_difference_in_changes_between_members_as_percent_of_their_mean_size": 31.3}, "B2GP-PLYP-D3(BJ) against ωB97M-V": {"on_each_member's_sign": {"agree": 3, "disagree": 0}, "on_each_pair's_order": {"agree": 3, "disagree": 0}, "mean_difference": -0.01, "mean_absolute_difference_as_percent_of_the_mean_size": 4.3, "mean_absolute_difference_in_changes_between_members_as_percent_of_their_mean_size": 12.0}, "CCSD(T) against ωB97M-V": {"on_each_member's_sign": {"agree": 3, "disagree": 0}, "on_each_pair's_order": {"agree": 3, "disagree": 0}, "mean_difference": 0.0467, "mean_absolute_difference_as_percent_of_the_mean_size": 2.9, "mean_absolute_difference_in_changes_between_members_as_percent_of_their_mean_size": 9.2}}}, {"quantity": "the threshold at 0 K of dissociative ionisation, in eV", "methods_and_checks": ["A threshold is the least energy that an electron has to bring for the parts at rest, with no barrier or resonance calculated, and a negative one means that the step gives out energy. Single points in PySCF, in a triple-zeta basis with diffuse functions (quadruple zeta for CCSD(T)), on ωB97X-D3(BJ) structures, with a shared spin–orbit shift and, unless the value is vertical, zero-point energy. A member may never have been made. Each ion has the lowest form that any start reached. Other isomers weren't searched for, and may lie lower. The check that follows covers only the members that are marked as within it. On 16 measured thresholds of dissociative ionisation (of halomethanes, three hydrides and three carbonyls), ωB97M-V is off by a mean of 0.25 eV (2.1%), which passes the limit of 3% that was set beforehand, as do its trends."], "members": [{"member": "e⁻ + Si(vinyl)F → Si(vinyl)⁺ + F + 2 e⁻", "ωB97M-V": 12.91, "PBE0-D3(BJ)": 12.91, "r²SCAN-D4": 13.07, "B2GP-PLYP-D3(BJ)": 12.99, "CCSD(T)": 13.1}, {"member": "e⁻ + Si(vinyl)F2 → Si(vinyl)F⁺ + F + 2 e⁻", "ωB97M-V": 13.62, "PBE0-D3(BJ)": 13.62, "r²SCAN-D4": 13.77, "B2GP-PLYP-D3(BJ)": 13.68, "CCSD(T)": 13.83}, {"member": "e⁻ + Si(vinyl)F3 → Si(vinyl)F2⁺ + F + 2 e⁻", "ωB97M-V": 14.36, "PBE0-D3(BJ)": 14.26, "r²SCAN-D4": 14.4, "B2GP-PLYP-D3(BJ)": 14.37, "CCSD(T)": 14.54}], "agreement": {"margin": 0.05, "all methods": {"on_each_member's_sign": {"agree": 3, "disagree": 0}, "on_each_pair's_order": {"agree": 3, "disagree": 0}}, "PBE0-D3(BJ) against ωB97M-V": {"on_each_member's_sign": {"agree": 3, "disagree": 0}, "on_each_pair's_order": {"agree": 3, "disagree": 0}, "mean_difference": -0.0333, "mean_absolute_difference_as_percent_of_the_mean_size": 0.2, "mean_absolute_difference_in_changes_between_members_as_percent_of_their_mean_size": 6.9}, "r²SCAN-D4 against ωB97M-V": {"on_each_member's_sign": {"agree": 3, "disagree": 0}, "on_each_pair's_order": {"agree": 3, "disagree": 0}, "mean_difference": 0.117, "mean_absolute_difference_as_percent_of_the_mean_size": 0.9, "mean_absolute_difference_in_changes_between_members_as_percent_of_their_mean_size": 8.3}, "B2GP-PLYP-D3(BJ) against ωB97M-V": {"on_each_member's_sign": {"agree": 3, "disagree": 0}, "on_each_pair's_order": {"agree": 3, "disagree": 0}, "mean_difference": 0.05, "mean_absolute_difference_as_percent_of_the_mean_size": 0.4, "mean_absolute_difference_in_changes_between_members_as_percent_of_their_mean_size": 4.8}, "CCSD(T) against ωB97M-V": {"on_each_member's_sign": {"agree": 3, "disagree": 0}, "on_each_pair's_order": {"agree": 3, "disagree": 0}, "mean_difference": 0.193, "mean_absolute_difference_as_percent_of_the_mean_size": 1.4, "mean_absolute_difference_in_changes_between_members_as_percent_of_their_mean_size": 2.1}}}, {"quantity": "the threshold at 0 K of dissociative attachment, with the electron on what remains, in eV", "methods_and_checks": ["A threshold is the least energy that an electron has to bring for the parts at rest, with no barrier or resonance calculated, and a negative one means that the step gives out energy. Single points in PySCF, in a triple-zeta basis with diffuse functions (quadruple zeta for CCSD(T)), on ωB97X-D3(BJ) structures, with a shared spin–orbit shift and, unless the value is vertical, zero-point energy. A member may never have been made. Each ion has the lowest form that any start reached. Other isomers weren't searched for, and may lie lower. Thresholds of attachment aren't checked against measurements."], "members": [{"member": "e⁻ + Si(vinyl)F → Si(vinyl)⁻ + F", "ωB97M-V": 5.37, "PBE0-D3(BJ)": 4.87, "r²SCAN-D4": 4.83, "B2GP-PLYP-D3(BJ)": 5.23, "CCSD(T)": 5.19}, {"member": "e⁻ + Si(vinyl)F2 → Si(vinyl)F⁻ + F", "ωB97M-V": 4.24, "PBE0-D3(BJ)": 4.16, "r²SCAN-D4": 4.3, "B2GP-PLYP-D3(BJ)": 4.37, "CCSD(T)": 4.33}, {"member": "e⁻ + Si(vinyl)F3 → Si(vinyl)F2⁻ + F", "ωB97M-V": 5.15, "PBE0-D3(BJ)": 5.1, "r²SCAN-D4": 5.3, "B2GP-PLYP-D3(BJ)": 5.28, "CCSD(T)": 5.29}], "agreement": {"margin": 0.05, "all methods": {"on_each_member's_sign": {"agree": 3, "disagree": 0}, "on_each_pair's_order": {"agree": 2, "disagree": 1}}, "PBE0-D3(BJ) against ωB97M-V": {"on_each_member's_sign": {"agree": 3, "disagree": 0}, "on_each_pair's_order": {"agree": 2, "disagree": 1}, "mean_difference": -0.21, "mean_absolute_difference_as_percent_of_the_mean_size": 4.3, "mean_absolute_difference_in_changes_between_members_as_percent_of_their_mean_size": 39.8}, "r²SCAN-D4 against ωB97M-V": {"on_each_member's_sign": {"agree": 3, "disagree": 0}, "on_each_pair's_order": {"agree": 2, "disagree": 1}, "mean_difference": -0.11, "mean_absolute_difference_as_percent_of_the_mean_size": 5.1, "mean_absolute_difference_in_changes_between_members_as_percent_of_their_mean_size": 61.1}, "B2GP-PLYP-D3(BJ) against ωB97M-V": {"on_each_member's_sign": {"agree": 3, "disagree": 0}, "on_each_pair's_order": {"agree": 2, "disagree": 0, "too_close_to_tell": 1}, "mean_difference": 0.04, "mean_absolute_difference_as_percent_of_the_mean_size": 2.7, "mean_absolute_difference_in_changes_between_members_as_percent_of_their_mean_size": 23.9}, "CCSD(T) against ωB97M-V": {"on_each_member's_sign": {"agree": 3, "disagree": 0}, "on_each_pair's_order": {"agree": 2, "disagree": 1}, "mean_difference": 0.0167, "mean_absolute_difference_as_percent_of_the_mean_size": 2.8, "mean_absolute_difference_in_changes_between_members_as_percent_of_their_mean_size": 28.3}}}]}